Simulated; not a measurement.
{"formula": "Ti2GeC", "space_group": "P6_3/mmc", "property": "relaxed structure and ground state", "method": {"name": "PBE", "program": "dft", "in_general": "The crystal is relaxed with density functional theory in a plane-wave PAW code, using PBE, a GGA functional, with spin. DFT starts from a learned potential's guess (PET-MAD or PET-OMat) where that lies near the starting structure, and from the starting structure too where the guess goes far. A few collinear magnetic orders are tried wherever a moment survives, and the relaxation keeps the starting symmetry unless such an order lowers it. All this is at 0 K, for perfectly ordered crystals, without zero-point energy, spin–orbit coupling, a Hubbard U or long-range dispersion forces."}, "structure": {"cell": {"a": 3.088, "c": 13.022}, "sites": [["Ti", "4f", "1/3", "2/3", 0.5887], ["Ge", "2c", "1/3", "2/3", 0.25], ["C", "2a", 0, 0, 0]], "relaxed_in": "PBE", "starting_structure": "a calculated one from the Materials Project", "before_relaxation": {"space_group": "P6_3/mmc", "cell": {"a": 3.087, "c": 12.916}, "sites": [["Ti", "4f", "1/3", "2/3", 0.5893], ["Ge", "2c", "1/3", "2/3", 0.25], ["C", "2a", 0, 0, 0]]}}, "values": {"volume_Å3_per_atom": 13.44, "density_g_per_cm3": 5.57, "formation_energy_eV_per_atom": -0.822, "band_gap_eV": 0.0, "magnetic_order": "none"}, "notes_on_the_results": {"notes": ["Relaxed Ti₂GeC: space group P6_3/mmc, 8 atoms in the primitive cell, 13.44 Å³ per atom, 5.57 g/cm³", "Neighbours: Ti has 3 C at 2.12 Å, 3 Ge at 2.76 Å and 9 Ti (3 at 2.92 and 6 at 3.09 Å). Ge has 6 Ti at 2.76 Å and 6 Ge at 3.09 Å [anticuboctahedron]. C has 6 Ti at 2.12 Å [CTi₆ octahedron, angles 87 to 93°].", "Formation energy: −0.822 eV per atom, from hcp Ti (space group P6_3/mmc), Ge (space group Fd-3m) and graphite (space group P6_3/mmc).", "Magnetism: no moments. No lower state came from starting with parallel spins.", "Band gap (PBE): none, so it is a metal. The density of states at the Fermi level, averaged over about 0.1 eV, is 0.42 per eV per atom."]}, "run_times": {"this_calculation": ["PBE single point, 5 runs (8 atoms): from 4 s (363 k-points, light settings) to 9 s (1,024 k-points) on 4 vCPUs (AMD EPYC), summing to 34 s.", "PBE relaxation, 2 runs (8 atoms): 14 s (432 k-points, 5 steps) and 17 s (1,024 k-points, 4 steps) on 4 vCPUs (AMD EPYC).", "PBE single point with band energies (8 atoms, 507 k-points, bands at 164 k-points): 21 s on 4 vCPUs (AMD EPYC).", "Together these used 5.7 vCPU-minutes."]}}